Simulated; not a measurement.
{"material": "BiI₃ on PbI₂", "family": "stacked monolayers of unlike semiconductors", "design": {"first": "PbI2", "second": "BiI3"}, "what": "The band offsets of one monolayer on another. The barrier for an electron is the second sheet's conduction edge less the first's, and for a hole the first's valence edge less the second's. Where a sheet's two faces are of different elements, the one named last faces the other sheet. A polar sheet's free structure may be given either way up. No sheet's stability was tested. Structures are Cartesian, in Å.", "method": "The programs are VASP 6.6.1 (our patched build r9) and our DFT code, both without spin polarisation. Each free sheet is relaxed in r²SCAN+rVV10 in VASP, within its structure type, after a rough relaxation in PBEsol. Its band edges against the vacuum are from HSE06 in VASP, plus a shift by spin–orbit coupling. Its r²SCAN edges, which are given for comparison, are also VASP's, without the coupling. For PbI₂, the spin–orbit shift is the difference between HSE06's bands with and without the coupling, in our DFT code. That sheet's bands are then interpolated onto a finer k-mesh, with the help of r²SCAN's bands with the coupling, also from our DFT code. For BiI₃, the spin–orbit shift is the difference between HSE06's bands with and without the coupling, in our DFT code. A slightly strained common cell gives the spacing, the binding and the dipole that joining makes, which is added to the offsets. The stack is relaxed in r²SCAN+rVV10 in VASP, with no dipole correction. Its binding and dipole are from single points in r²SCAN+rVV10 in our DFT code, with a dipole correction and without spin–orbit coupling. The common cell stands for a twisted or incommensurate stack, on which the spacing and binding depend. The sheets' mixing of states and screening of each other are left out, as are excitons, and an alloy is one ordered cell. The check against measurements used only VASP, with spin–orbit shifts from r²SCAN, so the steps in our DFT code are untested against measurement.", "check_against_measurements": {"summary": "No barrier for electrons was scored against a measurement in this family. Five between dichalcogenides of Mo, W or Pt were missed by 0.07 eV on average (Baranowski 2017, Li 2021, Catanzaro 2023, Zhao 2024, Zhang 2025). The one that was found for another sheet, from MoS₂ into BN, is converted from two measurements for holes that disagree (Xing 2020, Huberich 2026), and the calculation is 1.3 eV under their mean. The barrier for holes failed its check, mostly through doubtful measurements that it missed by up to 2.8 eV, as from WSe₂ into SnS₂ (Zribi 2019). It was 0.4 to 0.5 eV too small into BN from three dichalcogenides (Ulstrup 2019, Sushko 2020, Magorrian 2022), and 0.4 too large from MoSe₂ into PbI₂ (Xiao 2020). From WS₂ into GaS it is 0.97 eV, against 0.58 for stoichiometric GaS and 0.92 for a sulphur-poor film (Lu 2021). The least change below is a guess from those misses. No binding energy was checked.", "properties": {"barrier for electrons": {"bar": "unchecked", "least_change_taken_as_resolved": "0.6 eV"}}, "failed": {"barrier for holes": "an error in a change of 1.12 eV, against a bar of 0.35 and 1.07 for predicting no change, mostly through three doubtful measurements among nine"}}, "caution": "Some of these results are doubtful; see the notes after them.", "first": {"name": "PbI2", "formula": "PbI2", "structure_type": "octahedra, like CdI₂", "edges_against_the_facing_vacuum_eV": {"r2SCAN": {"valence": -6.648, "conduction": -3.652}, "HSE06": {"valence": -6.923, "conduction": -3.611}, "HSE06_with_spin_orbit_shift": {"valence": -6.747, "conduction": -4.297}}, "edges_in_this_cell's_zone": ["0.29 Å⁻¹ from Γ", "Γ"], "gap_eV": 2.45, "least_direct_gap_eV": 2.702, "vacuum_rise_from_far_to_facing_side_eV": 0.0, "before_relaxing": {"symbols": ["I", "Pb", "I"], "cell": [[4.4902, 0.0, 0.0], [-2.2451, 3.888627, 0.0], [0.0, 0.0, 17.543427]], "positions": [[0.0, 2.592418, 7.0], [0.0, 0.0, 8.771713], [2.2451, 1.296209, 10.543427]]}, "relaxed": {"symbols": ["I", "Pb", "I"], "cell": [[4.564774, 0.0, 0.0], [-2.282387, 3.95321, 0.0], [0.0, 0.0, 17.767776]], "positions": [[-0.0, 2.635473, 7.0], [-0.0, 0.0, 8.883888], [2.282387, 1.317737, 10.767776]]}}, "second": {"name": "BiI3", "formula": "BiI3", "structure_type": "a honeycomb of octahedra, like BiI₃", "edges_against_the_facing_vacuum_eV": {"r2SCAN": {"valence": -6.757, "conduction": -3.831}, "HSE06": {"valence": -7.041, "conduction": -3.775}, "HSE06_with_spin_orbit_shift": {"valence": -6.775, "conduction": -4.74}}, "edges_in_this_cell's_zone": ["0.28 Å⁻¹ from Γ", "Γ"], "gap_eV": 2.035, "least_direct_gap_eV": 2.181, "vacuum_rise_from_far_to_facing_side_eV": -0.0, "before_relaxing": {"symbols": ["I", "I", "I", "Bi", "I", "I", "Bi", "I"], "cell": [[7.455266, 0.0, 0.0], [-3.727633, 6.45645, 0.0], [0.0, 0.0, 17.396724]], "positions": [[1.242544, 2.15215, 7.0], [2.485089, 0.0, 10.396724], [4.970178, -0.0, 7.0], [0.0, 4.3043, 8.698362], [2.485089, 4.3043, 10.396724], [-2.485089, 4.3043, 7.0], [3.727633, 2.15215, 8.698362], [-1.242544, 2.15215, 10.396724]]}, "relaxed": {"symbols": ["I", "I", "I", "Bi", "I", "I", "Bi", "I"], "cell": [[7.569155, 0.0, 0.0], [-3.784578, 6.555081, 0.0], [0.0, 0.0, 17.616638]], "positions": [[1.27976, 2.216609, 7.0], [2.559519, 0.0, 10.616638], [5.009636, 0.0, 7.0], [0.0, 4.370054, 8.808319], [2.504818, 4.338472, 10.616638], [-2.504818, 4.338472, 7.0], [3.784578, 2.185027, 8.808319], [-1.27976, 2.216609, 10.616638]]}}, "alignment": "type II, with electrons in BiI₃ and holes in PbI₂, 2.02 eV apart", "barriers_from_first_into_second_eV": {"electron": -0.431, "hole": 0.016}, "stack": {"principal_strains": [[0.0032, 0.0032], [-0.0032, -0.0032]], "spacing_A": 3.779, "rigid_binding_meV_per_A2": 8.39, "rise_of_second_sheet_by_the_dipole_eV": 0.012, "before_relaxing": {"symbols": ["I", "Pb", "I", "I", "Pb", "I", "I", "Pb", "I", "I", "Pb", "I", "I", "Pb", "I", "I", "Pb", "I", "I", "Pb", "I", "I", "Pb", "I", "I", "Pb", "I", "I", "Pb", "I", "I", "Pb", "I", "I", "Pb", "I", "I", "Pb", "I", "I", "Pb", "I", "I", "Pb", "I", "I", "Pb", "I", "I", "Pb", "I", "I", "Pb", "I", "I", "Pb", "I", "I", "I", "I", "Bi", "I", "I", "Bi", "I", "I", "I", "I", "Bi", "I", "I", "Bi", "I", "I", "I", "I", "Bi", "I", "I", "Bi", "I", "I", "I", "I", "Bi", "I", "I", "Bi", "I", "I", "I", "I", "Bi", "I", "I", "Bi", "I", "I", "I", "I", "Bi", "I", "I", "Bi", "I", "I", "I", "I", "Bi", "I", "I", "Bi", "I"], "cell": [[19.961848, 0.0, 0.0], [9.980925, 17.287469, 0.0], [0.0, 0.0, 25.056414]], "positions": [[17.860602, 4.852623, 7.0], [20.48716, 4.549334, 8.883888], [19.436536, 6.975645, 10.767776], [13.658107, 3.032889, 7.0], [16.284666, 2.7296, 8.883888], [15.234042, 5.155912, 10.767776], [9.455613, 1.213156, 7.0], [12.082171, 0.909867, 8.883888], [11.031548, 3.336178, 10.767776], [22.588408, 11.22169, 7.0], [25.214967, 10.918401, 8.883888], [24.164343, 13.344713, 10.767776], [18.385914, 9.401957, 7.0], [21.012472, 9.098668, 8.883888], [19.961848, 11.524979, 10.767776], [14.183419, 7.582223, 7.0], [16.809978, 7.278934, 8.883888], [15.759354, 9.705246, 10.767776], [9.980925, 5.76249, 7.0], [12.607483, 5.459201, 8.883888], [11.556859, 7.885512, 10.767776], [5.77843, 3.942756, 7.0], [8.404989, 3.639467, 8.883888], [7.354365, 6.065779, 10.767776], [1.575936, 2.123022, 7.0], [4.202494, 1.819734, 8.883888], [3.151871, 4.246045, 10.767776], [17.33529, 0.303289, 7.0], [0.0, 0.0, 8.883888], [18.911224, 2.426311, 10.767776], [23.11372, 15.771024, 7.0], [25.740279, 15.467735, 8.883888], [14.70873, 0.606578, 10.767776], [18.911226, 13.951291, 7.0], [21.537784, 13.648002, 8.883888], [20.48716, 16.074313, 10.767776], [14.708731, 12.131557, 7.0], [17.33529, 11.828268, 8.883888], [16.284666, 14.25458, 10.767776], [10.506237, 10.311824, 7.0], [13.132795, 10.008535, 8.883888], [12.082171, 12.434846, 10.767776], [6.303742, 8.49209, 7.0], [8.930301, 8.188801, 8.883888], [7.879677, 10.615113, 10.767776], [22.063096, 6.672356, 7.0], [4.727806, 6.369068, 8.883888], [23.639031, 8.795379, 10.767776], [15.234043, 16.680891, 7.0], [17.860602, 16.377602, 8.883888], [6.829053, 1.516445, 10.767776], [11.031549, 14.861157, 7.0], [13.658107, 14.557869, 8.883888], [12.607483, 16.98418, 10.767776], [26.790902, 13.041424, 7.0], [9.455613, 12.738135, 8.883888], [28.366837, 15.164446, 10.767776], [20.712782, 14.152719, 18.056414], [21.194935, 16.658053, 14.439776], [9.367838, 0.969416, 18.056414], [20.271848, 11.69498, 16.248095], [18.405068, 13.353304, 14.439776], [22.179847, 10.084249, 18.056414], [18.846002, 15.811044, 16.248095], [22.64139, 12.482496, 14.439776], [19.286936, 6.743804, 18.056414], [19.769088, 9.249138, 14.439776], [17.922916, 10.84797, 18.056414], [18.846002, 4.286064, 16.248095], [16.979222, 5.944389, 14.439776], [20.754, 2.675334, 18.056414], [17.420155, 8.402129, 16.248095], [21.215543, 5.073581, 14.439776], [13.583551, 11.683081, 18.056414], [14.065703, 14.188415, 14.439776], [12.219531, 15.787246, 18.056414], [13.142617, 9.225341, 16.248095], [11.275837, 10.883665, 14.439776], [15.050615, 7.614611, 18.056414], [11.71677, 13.341405, 16.248095], [15.512158, 10.012858, 14.439776], [12.157704, 4.274166, 18.056414], [12.639857, 6.779499, 14.439776], [10.793685, 8.378331, 18.056414], [11.71677, 1.816426, 16.248095], [9.84999, 3.47475, 14.439776], [13.624768, 0.205696, 18.056414], [10.290924, 5.93249, 16.248095], [14.086311, 2.603943, 14.439776], [6.454319, 9.213443, 18.056414], [26.89832, 11.718776, 14.439776], [25.052148, 13.317608, 18.056414], [6.013385, 6.755703, 16.248095], [24.108453, 8.414027, 14.439776], [7.921383, 5.144973, 18.056414], [24.549387, 10.871767, 16.248095], [8.382926, 7.543219, 14.439776], [5.028473, 1.804527, 18.056414], [5.510625, 4.309861, 14.439776], [3.664453, 5.908693, 18.056414], [14.568463, 16.634256, 16.248095], [2.720758, 1.005112, 14.439776], [16.476462, 15.023526, 18.056414], [3.161692, 3.462852, 16.248095], [16.938005, 17.421773, 14.439776], [27.842014, 16.622358, 18.056414], [18.343242, 1.840222, 14.439776], [16.49707, 3.439054, 18.056414], [27.40108, 14.164618, 16.248095], [25.5343, 15.822942, 14.439776], [9.34723, 12.553888, 18.056414], [15.994309, 0.993213, 16.248095], [9.808773, 14.952135, 14.439776]]}, "relaxed": {"symbols": ["I", "Pb", "I", "I", "Pb", "I", "I", "Pb", "I", "I", "Pb", "I", "I", "Pb", "I", "I", "Pb", "I", "I", "Pb", "I", "I", "Pb", "I", "I", "Pb", "I", "I", "Pb", "I", "I", "Pb", "I", "I", "Pb", "I", "I", "Pb", "I", "I", "Pb", "I", "I", "Pb", "I", "I", "Pb", "I", "I", "Pb", "I", "I", "Pb", "I", "I", "Pb", "I", "I", "I", "I", "Bi", "I", "I", "Bi", "I", "I", "I", "I", "Bi", "I", "I", "Bi", "I", "I", "I", "I", "Bi", "I", "I", "Bi", "I", "I", "I", "I", "Bi", "I", "I", "Bi", "I", "I", "I", "I", "Bi", "I", "I", "Bi", "I", "I", "I", "I", "Bi", "I", "I", "Bi", "I", "I", "I", "I", "Bi", "I", "I", "Bi", "I"], "cell": [[19.961848, 0.0, 0.0], [9.980925, 17.287469, 0.0], [0.0, 0.0, 25.1733]], "positions": [[17.859297, 4.850194, 7.001485], [20.490031, 4.553126, 8.880822], [19.437765, 6.973587, 10.776603], [13.659053, 3.033018, 7.001536], [16.281477, 2.728403, 8.878599], [15.22628, 5.153459, 10.774674], [9.454984, 1.211529, 7.002181], [12.085505, 0.910546, 8.875817], [11.048888, 3.333053, 10.742238], [22.590636, 11.220083, 7.001394], [25.215197, 10.921985, 8.873791], [24.174353, 13.350921, 10.769267], [18.381819, 9.402165, 7.000302], [21.009315, 9.098816, 8.879875], [19.964271, 11.526968, 10.772169], [14.185285, 7.583336, 7.001752], [16.813532, 7.276173, 8.876481], [15.766704, 9.699404, 10.717396], [9.982302, 5.761732, 7.0], [12.607142, 5.459152, 8.879351], [11.545068, 7.896455, 10.755786], [5.777411, 3.941592, 7.001314], [8.403575, 3.641998, 8.878525], [7.348896, 6.057171, 10.763139], [1.577241, 2.122026, 7.002055], [4.201532, 1.822472, 8.880238], [3.153434, 4.242826, 10.769371], [17.335519, 0.306485, 7.001639], [0.00055, -0.001695, 8.875593], [18.925128, 2.437132, 10.732347], [23.112528, 15.770263, 7.000095], [25.738195, 15.468646, 8.883332], [14.709667, 0.602307, 10.76817], [18.91266, 13.953786, 7.001013], [21.53676, 13.646212, 8.880003], [20.474159, 16.06182, 10.735391], [14.709513, 12.130573, 7.001056], [17.338239, 11.829774, 8.878056], [16.285165, 14.256143, 10.776029], [10.504921, 10.313602, 7.001105], [13.128256, 10.009783, 8.874054], [12.086918, 12.446394, 10.762689], [6.300774, 8.493586, 7.002023], [8.932111, 8.187957, 8.881099], [7.889726, 10.603005, 10.761393], [22.06485, 6.673909, 7.000151], [4.729027, 6.363751, 8.877356], [23.625846, 8.80385, 10.726141], [15.234112, 16.683629, 7.001469], [17.858425, 16.374887, 8.876725], [6.82858, 1.532325, 10.758818], [11.030372, 14.859259, 7.001496], [13.658199, 14.555785, 8.882728], [12.60452, 16.967646, 10.753962], [26.79285, 13.039364, 7.001836], [9.458308, 12.739141, 8.880012], [28.351865, 15.168111, 10.755425], [20.716893, 14.15195, 18.168206], [21.211347, 16.66369, 14.55869], [9.362886, 0.970016, 18.168651], [20.270683, 11.694864, 16.34326], [18.406673, 13.35564, 14.516104], [22.178352, 10.081223, 18.167892], [18.846168, 15.809337, 16.35395], [22.634345, 12.477903, 14.522907], [19.293774, 6.742879, 18.170153], [19.769465, 9.2476, 14.519458], [17.920408, 10.849289, 18.168498], [18.845986, 4.292594, 16.352297], [16.980171, 5.944966, 14.522114], [20.75429, 2.672871, 18.166593], [17.422213, 8.399625, 16.355049], [21.208901, 5.074746, 14.518586], [13.588206, 11.683275, 18.170303], [14.063527, 14.188863, 14.514882], [12.217107, 15.78815, 18.166481], [13.134853, 9.222789, 16.35943], [11.267584, 10.871443, 14.531424], [15.05246, 7.608942, 18.169761], [11.718409, 13.338907, 16.347171], [15.509187, 10.030362, 14.57903], [12.16206, 4.279701, 18.172067], [12.656523, 6.764183, 14.543818], [10.787508, 8.381151, 18.1733], [11.721688, 1.820878, 16.356771], [9.82495, 3.474225, 14.556438], [13.619564, 0.201331, 18.171834], [10.290829, 5.933662, 16.353776], [14.083134, 2.614569, 14.523258], [6.458631, 9.216185, 18.16833], [6.931842, 11.725279, 14.530842], [25.049788, 13.323853, 18.168408], [6.019204, 6.750071, 16.353582], [24.11019, 8.403976, 14.565867], [7.924052, 5.138996, 18.172096], [24.549581, 10.874152, 16.357236], [8.390683, 7.558173, 14.532651], [5.031349, 1.805014, 18.165625], [5.514731, 4.308481, 14.517207], [3.664233, 5.91401, 18.169155], [14.569544, 16.631168, 16.350728], [2.718157, 1.019266, 14.536975], [16.473611, 15.019286, 18.167314], [3.162609, 3.466087, 16.34578], [6.959646, 0.126432, 14.532978], [27.842904, 16.6247, 18.167929], [18.337248, 1.824349, 14.560187], [16.493054, 3.441444, 18.16724], [27.398382, 14.165362, 16.34887], [25.535065, 15.818326, 14.515777], [9.346198, 12.55041, 18.166335], [15.989041, 0.9924, 16.35083], [9.823886, 14.952138, 14.536278]]}}, "notes_on_the_results": {"warnings": ["One barrier is too near zero for this method to settle the type of alignment."]}, "run_times": ["HSE06 bands of a free sheet in our DFT code, on 12×12 k-points (3 atoms): 80 s on 16 vCPUs (Intel Xeon).", "HSE06 bands of a free sheet with spin–orbit coupling in our DFT code, on 12×12 k-points (3 atoms): 552 s on 16 vCPUs (Intel Xeon).", "r²SCAN bands of a free sheet with spin–orbit coupling in our DFT code, on 24×24 k-points (3 atoms): 36 s on 16 vCPUs (Intel Xeon).", "HSE06 bands of a free sheet in our DFT code, on 6×6 k-points (8 atoms): 24 s on 16 vCPUs (AMD EPYC).", "HSE06 bands of a free sheet with spin–orbit coupling in our DFT code, on 6×6 k-points (8 atoms): 1,705 s on 16 vCPUs (AMD EPYC).", "single point in r²SCAN+rVV10, in our DFT code (113 atoms): 51 s on 32 vCPUs (AMD EPYC).", "single point in r²SCAN+rVV10, in our DFT code, 2 runs (56 to 57 atoms): 84 to 128 s each on 16 vCPUs (AMD EPYC, Intel Xeon)."]}